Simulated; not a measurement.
{"formula": "Mg2WRh3", "space_group": "P4/mmm", "property": "plasma frequency and Fermi velocity", "method": {"name": "r²SCAN", "program": "The DFT code and BoltzTraP2 26.3.1", "known_error": "In our tests on 28 metals, its plasma frequencies missed the measured ones by 13% in the median and were mostly too high, most of all in the magnets Fe and FeSn, at 1.7 and 2.6 times the measured."}, "notes": ["BoltzTraP2 interpolated the bands from 540 irreducible k-points. The sums over the Fermi surface are at 300 K, without spin–orbit coupling. The plasma frequency is Drude's, unscreened. All electrons are taken to have one mean free path λ, which isn't calculated. Correlations that make electrons heavier are left out."], "values": {"plasma_frequency_eV": 5.9, "rms_fermi_velocity_1e5_m_per_s": 5.58, "resistivity_times_mean_free_path_1e-16_ohm_m2": 8.42, "lowest_plasma_frequency_eV": 5.58, "highest_plasma_frequency_eV": 6.05, "resistivity_times_mean_free_path_along_best_axis_1e-16_ohm_m2": 7.92, "resistivity_times_mean_free_path_along_worst_axis_1e-16_ohm_m2": 9.62}, "structure": {"cell": {"a": 2.93, "c": 10.258}, "sites": [["Mg", "2g", 0, 0, 0.3396], ["W", "1a", 0, 0, 0], ["Rh", "1d", 0.5, 0.5, 0.5], ["Rh", "2h", 0.5, 0.5, 0.167]], "relaxed_in": "r²SCAN", "starting_structure": "a calculated one from the Alexandria database"}, "ground_state": {"method": "r²SCAN", "program": "dft", "energy_above_hull_meV_per_atom": 90, "magnetic_order": "none"}, "notes_on_the_results": {"notes": ["The plasma frequency is 6.05 eV in the ab plane and 5.58 along c, with a root mean square of 5.90. On their own k-mesh, these sums have 0.63 states per eV and atom at the Fermi level.", "The resistivity times λ is 7.92 × 10⁻¹⁶ Ω m² in the ab plane and 9.62 along c, with a harmonic mean of 8.42."]}, "run_times": {"this_property": ["r²SCAN single point with band energies, 4 runs (6 atoms, 484 k-points): from 8 s (bands at 90 k-points) to 24 s (bands at 320 k-points) on 4 vCPUs (AMD EPYC), summing to 58 s.", "r²SCAN single point with band energies (6 atoms, 484 k-points, bands at 540 k-points): 8 s on 16 vCPUs (AMD EPYC).", "BoltzTraP2, band interpolation and Boltzmann transport, 3 runs (6 atoms, 9 bands): from 10 s (90 irreducible k-points) to 14 s (540 irreducible k-points) on 4 vCPUs (AMD EPYC), summing to 37 s.", "Together these used 8.5 vCPU-minutes."]}}